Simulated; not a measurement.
{"formula": "TlIn2PaCl8", "space_group": "P2/m", "property": "relaxed structure and formation energy", "method": {"name": "r²SCAN+rVV10", "program": "dft", "known_error": "On compounds of Pa to Cm in our tests, with or without rVV10, it missed over 50 measured formation enthalpies by 0.07 to 0.08 eV per atom and 147 volumes by 2.2% on average. Its competing phases and elements may have used any of our builds. Put on one zero, their energies agreed within 0.13 meV per atom in nine of ten, but about one magnetic run in fifty ended in another state."}, "notes": ["The values with spin–orbit coupling rest on a further run, with no atom moved. All the others leave it out. With Pa to Cm we haven't tested the coupling's effect on the formation energy against measurement, and it can differ much between functionals and between programs.", "The hull is built from a list of measured and predicted phases of these elements, in the same method. Most of those were relaxed by a learned potential and then loosely by DFT, which in a few left the potential's cell as it was.", "In our tests the cohesive energies of Th to Cm missed by up to 1 eV per atom.", "Without spin–orbit coupling, which lowers free atoms of Tl, Pb, Bi and Po, the cohesive energy is too high.", "A label such as Cl1 counts that element's sites, in the structure's order.", "Our list of phases has no other structure of this formula, so none was compared.", "Few compounds of Pa have been made, so a missing competing phase is likelier than usual.", "Protactinium has no stable isotope, so this crystal is radioactive.", "Where empty 5f levels set the gap, that in r²SCAN+rVV10 can be far narrower than a hybrid functional's, and we haven't tested it against measurement.", "With spin–orbit coupling a gap in r²SCAN+rVV10 is usually too narrow, so it needn't be nearer the real one than the gap without."], "caution": "Some of these results are doubtful; see the notes after them.", "values": {"formation_energy_eV_per_atom": -1.591, "energy_above_hull_meV_per_atom": 80, "cohesive_energy_eV_per_atom": 3.67, "band_gap_eV": 0.89, "gap_is_direct": true, "least_direct_gap_eV": 0.89, "density_g_per_cm3": 4.05, "volume_Å3_per_atom": 32.43, "magnetic_order": "none", "formation_energy_with_spin_orbit_eV_per_atom": -1.579, "band_gap_with_spin_orbit_eV": 0.75, "least_direct_gap_with_spin_orbit_eV": 0.75, "dimensions_of_bonding": 2, "is_polar": false, "nearest_neighbours_Å": {"Pa–Cl": 2.53, "In–Cl": 2.8, "Tl–Cl": 3.18}, "neighbours": {"Tl": "8 Cl (2 at 3.18, 4 at 3.32 and 2 at 3.68 Å)", "In": "4 Cl (2 at 2.80 and 2 at 3.36 Å, the nearest two 83° apart) [InCl₄, with angles of 78, 83, 101 and 168°; 2 more Cl at 3.48 Å]", "Pa": "6 Cl (2 at 2.53 and 4 at 2.58 Å) [PaCl₆ octahedron, angles 85 to 95°]", "Cl1": "2 In at 2.80 Å (97° apart) and 2 Tl at 3.18 and 3.68 Å", "Cl2": "1 Pa at 2.53 Å and 2 In at 3.36 Å", "Cl3": "1 Pa at 2.58 Å and 1 Tl at 3.32 Å"}, "lowest_mixture_of_other_formulas": [{"formula": "PaCl4", "space_group": "I4_1/amd", "share_of_atoms": 0.365, "formation_energy_eV_per_atom": -2.295, "structure_is_from": "the Materials Project"}, {"formula": "In7Cl9", "space_group": "Pa-3", "share_of_atoms": 0.333, "formation_energy_eV_per_atom": -1.137, "structure_is_from": "the Materials Project"}, {"formula": "Tl3InCl6", "space_group": "P4_2/m", "share_of_atoms": 0.208, "formation_energy_eV_per_atom": -1.358, "structure_is_by_analogy": true}, {"formula": "Tl2PaCl6", "space_group": "P2_1/c", "share_of_atoms": 0.094, "formation_energy_eV_per_atom": -1.845, "structure_is_from": "Alexandria"}], "energy_above_that_mixture_meV_per_atom": 80}, "structure": {"cell": {"a": 5.812, "b": 9.415, "c": 7.362, "beta": 104.98}, "sites": [["Tl", "1a", 0, 0, 0], ["In", "2l", 0.5, 0.2226, 0.5], ["Pa", "1b", 0, 0.5, 0], ["Cl", "2m", 0.5324, 0, 0.2555], ["Cl", "2n", 0.4227, 0.5, 0.2038], ["Cl", "4o", 0.0661, 0.2995, 0.7797]], "relaxed_in": "r²SCAN+rVV10", "before_relaxation": {"source": "a calculated one from the Alexandria database", "space_group": "P2/m", "cell": {"a": 7.097, "b": 9.321, "c": 7.242, "beta": 92.39}, "sites": [["Tl", "1a", 0, 0, 0], ["In", "2l", 0.5, 0.2276, 0.5], ["Pa", "1b", 0, 0.5, 0], ["Cl", "2m", 0.3433, 0, 0.2878], ["Cl", "2n", 0.3105, 0.5, 0.1874], ["Cl", "4o", 0.125, 0.302, 0.7881]]}}, "notes_on_the_results": {"notes": ["DFT reaches this structure both by itself and after a learned potential has taken the relaxation's first steps. No distortion of lower symmetry was looked for, except any that an order of spins or orbitals brings, so the crystal may be unstable against one.", "The crystal's relaxation moved far from the starting structure.", "Through its 8 Cl, Tl shares edges with 2 Tl and 2 Pa, and corners with 8 In. Through its 4 Cl, In shares edges with 2 In, and corners with 4 Tl and 2 Pa. Through its 6 Cl, Pa shares edges with 2 Tl, and corners with 4 In.", "The strongest bonds, judged by their lengths, form layers, and the shortest contact between those is Cl–Cl at 3.35 Å.", "The formation energy is relative to hcp Tl, fcc In, tetragonal Pa and Cl₂ molecules.", "No moments survive from a start with parallel spins.", "The band gap is direct, at the zone-boundary point k = (0.5, 0, −0.5). The valence bands are as high at a point near k = (0.28, 0, −0.39), to within 0.01 eV. Here k is in the reciprocal axes of the conventional cell.", "Spin–orbit coupling changes the gap by at most a third, and on average narrows the direct gaps by under a third of the least one, so the bands are taken not to be inverted by it."]}, "run_times": {"relaxation_and_ground_state": ["The learned potential PET-MAD, first guess at the structure, which DFT may not use (12 atoms): 16 s on 4 vCPUs (AMD EPYC).", "r²SCAN+rVV10 single point, 3 runs (12 atoms): from 18 s (36 k-points) to 31 s (24 k-points, spin-polarised) on 4 vCPUs (Intel Xeon), summing to 80 s.", "r²SCAN+rVV10 single point, 2 runs (12 atoms, 128 k-points): 10 to 17 s each on 16 vCPUs (Intel Xeon).", "r²SCAN+rVV10 relaxation, 5 runs (12 atoms): from 6 s (48 k-points, 2 steps) to 28 s (16 k-points, 12 steps) on 16 vCPUs, summing to 84 s.", "r²SCAN+rVV10 single point with band energies, 2 runs (12 atoms, 60 k-points): 7 s (bands at 16 k-points) and 21 s (bands at 129 k-points) on 16 vCPUs (Intel Xeon).", "r²SCAN+rVV10+SOC single point with band energies, 2 runs (12 atoms, 36 k-points): 19 s (bands at 14 k-points) and 23 s (with a search for the band edges over many further k-points) on 16 vCPUs (Intel Xeon).", "Together these used 55 vCPU-minutes."]}}